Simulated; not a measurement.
{"material": "Hf0.75Zr0.25O2 with Ca on 3.12% of the cation sites and compensating vacancies on 1.56% of the O sites, stress-free", "wanted": "its permittivity, stiffness and piezoelectric constants", "series": ["Fluorite oxides with 1 Ca on cation sites and 1 anion vacancy, in a cell of 32 formula units, stress-free: the host changes", "Hf0.75Zr0.25O2 with 1 X on cation sites and 1 anion vacancy, in a cell of 32 formula units, stress-free: the element X changes", "Hf0.75Zr0.25O2 with n Ca on cation sites and n anion vacancies, in a cell of 32 formula units, stress-free: the number n changes"], "method": "Plane-wave PAW DFT in our DFT code, at 0 K, in a neutral periodic cell of 32 formula units, Hf23Zr8CaO63, with a smooth cutoff centred at 570 eV (510 in HSE06). Structures were searched with the learned potential PET-MAD, and relaxed on the forces of r²SCAN+rVV10. The cations are in one fixed quasi-random arrangement. Vacancies and guest anions are on the lowest sites that a search of each stress-free phase found. The search for the tetragonal phase leans against forms in which Hf and Zr lose their eighth bond, so such a form can lie lower. The cell's edges are relaxed and its angles held, but for the monoclinic one. Values in r²SCAN, PBEsol, LDA and HSE06 are each relaxed again in that functional, on its own lattice. Gaps are between the last filled and the first empty level on four k-points that include Γ, after a search for lower electronic states. Optical permittivities and Born charges are by perturbation theory, on k-points that our DFT code refines. The ions' harmonic response, the stiffness and the Berry phases are by finite differences on the k-point (¼, ¼, ¼), and in HSE06 on those four points.", "definitions": "Permittivities are relative and at fixed strain, stiffnesses are at fixed field, and piezoelectric constants are the proper ones. All are those of one domain, with no part from moving walls, hopping defects or a change of phase. Axes 1, 2 and 3 are x, y and z, which lie along or near each cell's a, b and c. In the polar phase a is the long axis, and c points along the polarisation as counted from the fluorite structure. The tetragonal phase has a cell like the fluorite's, and its fourfold axis is that of its largest shift, which is usually a. d33f is along c, with the plane across it clamped. A mean is a third of the trace. The effective polar frequency is that at which one vibration with all the Born charges' strength would give the ions' part of the permittivity. The shifts are means along axis 3, for a field or a strain along it, and linearity is tested only there. Coordinations are Hoppe's effective ones.", "known_errors": ["Mean errors of r²SCAN+rVV10 against measurements at room temperature, with marks that were set beforehand: monoclinic and polar fluorites' static permittivity, 17% on 4 values (mark 25%); bulk yttria-stabilised zirconia's static permittivity, 21% on 4 values (mark 20%) and 44% on 1 change with doping, which misses; doped tetragonal and cubic films' static permittivity, 41% on 6 values (mark 25%), which misses; yttria-stabilised zirconia's optical permittivity, 9% on 1 value (mark 10%).", "For HfO2 and its alloys alone, the sizes were off by these amounts: static permittivity −31 to +145% (8 values).", "For ZrO2 and its alloys alone, the sizes were off by these amounts: static permittivity −11 to +27% (6 values); optical permittivity +9% (1 value).", "Laboratories differ by up to about half on these permittivities. Stiffnesses, piezoelectric constants, strained films and uncompensated vacancies weren't checked against measurements.", "Against denser k-meshes, in one or two doped cells, the semilocal permittivities, stiffnesses and e33 moved by 0.2% at most, and the shears' e by under 2%, but the one k-point splits tetragonal HfO2's two equal principal values by up to 6%.", "In 16 polar cells VASP, along our DFT code's patterns of shifts, differed on average by 2.9% in the ions' part of ε33, 3.7% in e33 and 0.6% in C33.", "In 3 doped hafnias, the standard deviation between two or three quasi-random arrangements was 0 to 2% in the monoclinic phase's mean static permittivity, 1 to 5% in the polar one's, 18 to 39% in the tetragonal one's and 7 to 43% in e33.", "In 5 doped zirconias, the standard deviation between two or three quasi-random arrangements was 0 to 1% in the monoclinic phase's mean static permittivity, 1 to 10% in the polar one's, 2 to 7% in the tetragonal one's and 3 to 32% in e33."], "doubts": ["Some of these results are doubtful; see the notes after them."], "phases": {"polar orthorhombic (Pca2₁)": {"mean_static_permittivity": {"r²SCAN+rVV10": 21.8, "r²SCAN": 22.5, "PBEsol": 23.2, "LDA": 21.9, "HSE06": 21.7}, "static_permittivity_11_22_33": {"r²SCAN+rVV10": [19.3, 23.1, 23.1], "r²SCAN": [19.8, 23.9, 23.8], "PBEsol": [20.6, 24.9, 24.0], "LDA": [19.5, 23.5, 22.7], "HSE06": [19.1, 22.9, 23.1]}, "mean_optical_permittivity": {"r²SCAN+rVV10": 4.75, "r²SCAN": 4.73, "PBEsol": 5.16, "LDA": 5.18, "HSE06": 4.43}, "e33_C_per_m2": {"r²SCAN+rVV10": -1.36, "r²SCAN": -1.2, "PBEsol": -1.27, "LDA": -1.44, "HSE06": -1.17}, "e31_C_per_m2": {"r²SCAN+rVV10": -1.31, "r²SCAN": -1.57, "PBEsol": -1.28, "LDA": -0.97, "HSE06": -1.61}, "e32_C_per_m2": {"r²SCAN+rVV10": -1.53, "r²SCAN": -1.52, "PBEsol": -1.46, "LDA": -1.43, "HSE06": -1.45}, "e15_C_per_m2": {"r²SCAN+rVV10": -0.2, "r²SCAN": -0.25, "PBEsol": -0.19, "LDA": -0.12, "HSE06": -0.27}, "e24_C_per_m2": {"r²SCAN+rVV10": 0.61, "r²SCAN": 0.6, "PBEsol": 0.65, "LDA": 0.69, "HSE06": 0.52}, "d33_pm_per_V": {"r²SCAN+rVV10": -2.1, "r²SCAN": -1.5, "PBEsol": -2.0, "LDA": -2.7, "HSE06": -1.4}, "d31_pm_per_V": {"r²SCAN+rVV10": -1.7, "r²SCAN": -2.9, "PBEsol": -1.8, "LDA": -0.5, "HSE06": -3.3}, "d32_pm_per_V": {"r²SCAN+rVV10": -2.5, "r²SCAN": -2.3, "PBEsol": -2.5, "LDA": -2.5, "HSE06": -2.1}, "d15_pm_per_V": {"r²SCAN+rVV10": -2.2, "r²SCAN": -3.1, "PBEsol": -2.4, "LDA": -1.3, "HSE06": -3.3}, "d24_pm_per_V": {"r²SCAN+rVV10": 6.7, "r²SCAN": 6.8, "PBEsol": 7.7, "LDA": 7.7, "HSE06": 5.7}, "d33f_pm_per_V": {"r²SCAN+rVV10": -3.49, "r²SCAN": -3.07, "PBEsol": -3.39, "LDA": -3.71, "HSE06": -2.92}, "C11_C22_C33_GPa": {"r²SCAN+rVV10": [387, 394, 389], "r²SCAN": [366, 392, 392], "PBEsol": [370, 377, 374], "LDA": [405, 396, 388], "HSE06": [361, 401, 400]}, "C23_C13_C12_GPa": {"r²SCAN+rVV10": [129, 119, 153], "r²SCAN": [129, 111, 142], "PBEsol": [127, 118, 148], "LDA": [136, 135, 167], "HSE06": [130, 107, 140]}, "C44_C55_C66_GPa": {"r²SCAN+rVV10": [91, 88, 124], "r²SCAN": [89, 83, 120], "PBEsol": [84, 82, 118], "LDA": [89, 91, 127], "HSE06": [91, 81, 120]}, "Hill_bulk_and_shear_moduli_GPa": {"r²SCAN+rVV10": [219, 110], "r²SCAN": [212, 108], "PBEsol": [212, 104], "LDA": [229, 110], "HSE06": [212, 109]}, "gap_eV": {"r²SCAN+rVV10": 3.91, "r²SCAN": 3.98, "PBEsol": 3.53, "LDA": 3.48, "HSE06": 5.14}, "lattice_constants_A": {"r²SCAN+rVV10": [5.244, 5.033, 5.073], "r²SCAN": [5.26, 5.044, 5.088], "PBEsol": [5.239, 5.029, 5.069], "LDA": [5.193, 4.99, 5.025], "HSE06": [5.254, 5.044, 5.086]}, "what_explains_them_in_r²SCAN+rVV10": {"volume_per_cation_site_A3": 33.47, "density_g_per_cm3": 9.12, "by_element": {"Ca": {"coordination": 5.9, "bond_A": 2.295, "bader_charge_e": 1.58, "mean_born_charge_e": 2.54, "shift_against_O_pm_per_MV_per_cm": 0.86, "shift_against_O_pm_per_percent_of_strain": -1.92}, "Hf": {"coordination": 6.7, "bond_A": 2.131, "bader_charge_e": 2.73, "mean_born_charge_e": 5.2, "shift_against_O_pm_per_MV_per_cm": 0.75, "shift_against_O_pm_per_percent_of_strain": -0.97}, "Zr": {"coordination": 6.6, "bond_A": 2.135, "bader_charge_e": 2.68, "mean_born_charge_e": 5.25, "shift_against_O_pm_per_MV_per_cm": 0.81, "shift_against_O_pm_per_percent_of_strain": -1.13}, "O": {"coordination": 3.4, "bond_A": 2.133, "bader_charge_e": -1.36, "mean_born_charge_e": -2.61}}, "largest_shear_stress_that_the_held_shape_leaves_GPa": 0.3, "anions'_mean_polar_shift_A": 0.277, "vacancies'_and_guest_anions'_sites": [{"what": "anion vacancy", "bonded_sites": ["Ca", "Hf", "Zr"], "nearest_dopant_A": 2.0}], "effective_polar_frequency_per_cm": 307, "ions'_part_of_the_permittivity_33": {"linear": 18.4, "between fields of ±1 MV/cm": 18.4}, "with_the_ions_clamped": {"e33_C_per_m2": 0.59, "C33_GPa": 436}, "ions'_part_of_e33_C_per_m2": {"linear": -1.95, "between strains of ±0.5%": -1.95}}}, "tetragonal (P4₂/nmc)": {"mean_static_permittivity": {"r²SCAN+rVV10": 59.6, "r²SCAN": 87.5, "PBEsol": 64.5, "LDA": 47.4, "HSE06": 65.6}, "static_permittivity's_principal_values": {"r²SCAN+rVV10": [19.3, 75.4, 84.0], "r²SCAN": [19.5, 87.2, 155.7], "PBEsol": [20.6, 80.2, 92.7], "LDA": [20.4, 56.4, 65.3], "HSE06": [19.7, 80.2, 96.8]}, "mean_optical_permittivity": {"r²SCAN+rVV10": 4.79, "r²SCAN": 4.76, "PBEsol": 5.22, "LDA": 5.25, "HSE06": 4.47}, "Hill_bulk_and_shear_moduli_GPa": {"r²SCAN+rVV10": [182, 62]}, "gap_eV": {"r²SCAN+rVV10": 4.66, "r²SCAN": 4.71, "PBEsol": 4.18, "LDA": 4.14, "HSE06": 5.84}, "lattice_constants_A": {"r²SCAN+rVV10": [5.172, 5.067, 5.068], "r²SCAN": [5.195, 5.079, 5.08], "PBEsol": [5.161, 5.063, 5.064], "LDA": [5.096, 5.02, 5.021], "HSE06": [5.182, 5.076, 5.076]}, "share_of_Hf_and_Zr_with_eight_bonds_of_those_that_vacancies_allow": {"r²SCAN+rVV10": 1.0, "r²SCAN": 0.96, "PBEsol": 1.0, "LDA": 1.0, "HSE06": 0.92}, "what_explains_them_in_r²SCAN+rVV10": {"volume_per_cation_site_A3": 33.2, "density_g_per_cm3": 9.194, "by_element": {"Ca": {"coordination": 6.7, "bond_A": 2.318, "bader_charge_e": 1.58, "mean_born_charge_e": 2.54, "shift_against_O_pm_per_MV_per_cm": 12.96}, "Hf": {"coordination": 6.6, "bond_A": 2.137, "bader_charge_e": 2.74, "mean_born_charge_e": 5.27, "shift_against_O_pm_per_MV_per_cm": 13.99}, "Zr": {"coordination": 6.6, "bond_A": 2.152, "bader_charge_e": 2.7, "mean_born_charge_e": 5.34, "shift_against_O_pm_per_MV_per_cm": 14.66}, "O": {"coordination": 3.3, "bond_A": 2.144, "bader_charge_e": -1.37, "mean_born_charge_e": -2.64}}, "largest_shear_stress_that_the_held_shape_leaves_GPa": 0.2, "anions'_mean_tetragonal_shift_along_a_b_c_A": [0.25, 0.01, 0.02], "vacancies'_and_guest_anions'_sites": [{"what": "anion vacancy", "bonded_sites": ["Ca", "Hf", "Hf", "Hf"], "nearest_dopant_A": 2.1}], "effective_polar_frequency_per_cm": 172, "ions'_part_of_the_permittivity_33": {"linear": 76.6, "between fields of ±1 MV/cm": 327.2}}}, "monoclinic (P2₁/c)": {"mean_static_permittivity": {"r²SCAN+rVV10": 17.7, "r²SCAN": 18.1, "PBEsol": 18.6, "LDA": 17.7, "HSE06": 17.4}, "static_permittivity's_principal_values": {"r²SCAN+rVV10": [14.7, 18.5, 19.9], "r²SCAN": [15.1, 18.9, 20.3], "PBEsol": [15.5, 19.4, 21.0], "LDA": [14.6, 18.5, 20.0], "HSE06": [14.9, 18.1, 19.3]}, "mean_optical_permittivity": {"r²SCAN+rVV10": 4.6, "r²SCAN": 4.56, "PBEsol": 4.97, "LDA": 4.99, "HSE06": 4.27}, "Hill_bulk_and_shear_moduli_GPa": {"r²SCAN+rVV10": [189, 97]}, "gap_eV": {"r²SCAN+rVV10": 4.14, "r²SCAN": 4.22, "PBEsol": 3.72, "LDA": 3.66, "HSE06": 5.38}, "lattice_constants_A": {"r²SCAN+rVV10": [5.283, 5.113, 5.197], "r²SCAN": [5.313, 5.136, 5.196], "PBEsol": [5.29, 5.118, 5.187], "LDA": [5.234, 5.07, 5.154], "HSE06": [5.315, 5.143, 5.186]}, "what_explains_them_in_r²SCAN+rVV10": {"angles_deg": [90.0, 90.0, 99.3], "volume_per_cation_site_A3": 34.63, "density_g_per_cm3": 8.815, "by_element": {"Ca": {"coordination": 5.9, "bond_A": 2.268, "bader_charge_e": 1.57, "mean_born_charge_e": 2.53, "shift_against_O_pm_per_MV_per_cm": 0.48}, "Hf": {"coordination": 6.7, "bond_A": 2.125, "bader_charge_e": 2.72, "mean_born_charge_e": 5.13, "shift_against_O_pm_per_MV_per_cm": 0.52}, "Zr": {"coordination": 6.6, "bond_A": 2.134, "bader_charge_e": 2.68, "mean_born_charge_e": 5.19, "shift_against_O_pm_per_MV_per_cm": 0.52}, "O": {"coordination": 3.4, "bond_A": 2.131, "bader_charge_e": -1.36, "mean_born_charge_e": -2.57}}, "vacancies'_and_guest_anions'_sites": [{"what": "anion vacancy", "bonded_sites": ["Ca", "Hf", "Zr"], "nearest_dopant_A": 2.1}], "effective_polar_frequency_per_cm": 344, "ions'_part_of_the_permittivity_33": {"linear": 13.8, "between fields of ±1 MV/cm": 13.9}}}}, "changes": {"from": "Hf0.75Zr0.25O2, stress-free", "the polar phase's mean static permittivity": {"r²SCAN+rVV10": -0.1, "r²SCAN": -0.1, "PBEsol": 0.0, "LDA": 0.0, "HSE06": 0.0, "methods_agree_on_the_sign": "too close to tell"}, "the polar phase's e33, in C/m²": {"r²SCAN+rVV10": 0.1, "r²SCAN": 0.12, "PBEsol": 0.12, "LDA": 0.1, "HSE06": 0.15, "methods_agree_on_the_sign": "yes"}, "the polar phase's d33 with its plane clamped, in pm/V": {"r²SCAN+rVV10": 0.15, "r²SCAN": 0.21, "PBEsol": 0.22, "LDA": 0.18, "HSE06": 0.29, "methods_agree_on_the_sign": "yes"}, "the tetragonal phase's mean static permittivity": {"r²SCAN+rVV10": -9.3, "r²SCAN": -8.8, "PBEsol": -8.4, "LDA": -3.2, "HSE06": -5.5, "methods_agree_on_the_sign": "yes"}, "the monoclinic phase's mean static permittivity": {"r²SCAN+rVV10": -0.2, "r²SCAN": -0.1, "PBEsol": -0.2, "LDA": -0.3, "HSE06": -0.1, "methods_agree_on_the_sign": "too close to tell"}}, "r²SCAN+rVV10_structure_of_the_polar_phase": {"cell_A": [[10.489, 0.0, 0.0], [0.0, 10.066, 0.0], [0.0, 0.0, 10.146]], "fractional_positions": {"Ca": "0.9880 0.9916 0.9951", "Hf": "0.9825 0.9902 0.5018; 0.0145 0.7594 0.2496; 0.9816 0.4951 0.5029; 0.0149 0.2587 0.7458; 0.7677 0.9893 0.2489; 0.7358 0.7611 0.0022; 0.7331 0.7594 0.4999; 0.7654 0.4936 0.2482; 0.7303 0.2567 0.4996; 0.4821 0.9891 0.0009; 0.5171 0.7584 0.7505; 0.5159 0.7592 0.2508; 0.4883 0.4951 0.9992; 0.4834 0.4912 0.4978; 0.5169 0.2582 0.7487; 0.5159 0.2573 0.2500; 0.2636 0.9865 0.7538; 0.2636 0.9882 0.2530; 0.2336 0.7583 0.0012; 0.2317 0.7584 0.4996; 0.2661 0.4910 0.2466; 0.2518 0.2625 0.9885; 0.2353 0.2572 0.4985", "Zr": "0.0143 0.7598 0.7528; 0.9849 0.4879 0.9982; 0.0096 0.2657 0.2681; 0.7668 0.9903 0.7499; 0.7644 0.4907 0.7515; 0.7331 0.2553 0.0015; 0.4824 0.9899 0.5010; 0.2655 0.4948 0.7462", "O": "0.8634 0.8495 0.8715; 0.8821 0.8535 0.6230; 0.8671 0.8559 0.3774; 0.8738 0.8430 0.1312; 0.9349 0.5848 0.8187; 0.8160 0.5908 0.5696; 0.9324 0.5889 0.3208; 0.8138 0.5847 0.0657; 0.8678 0.3500 0.8752; 0.8819 0.3550 0.6241; 0.8637 0.3572 0.3783; 0.8883 0.3542 0.1283; 0.9288 0.0917 0.7980; 0.8124 0.0865 0.5595; 0.9366 0.0874 0.3162; 0.8169 0.0977 0.0795; 0.6142 0.8947 0.8773; 0.6314 0.8921 0.6250; 0.6161 0.8931 0.3750; 0.6306 0.8976 0.1255; 0.6825 0.6597 0.8201; 0.5656 0.6588 0.5688; 0.6824 0.6594 0.3196; 0.5664 0.6615 0.0718; 0.6155 0.3948 0.8740; 0.6319 0.3934 0.6239; 0.6153 0.3942 0.3741; 0.6347 0.3937 0.1253; 0.6787 0.1585 0.8206; 0.5648 0.1586 0.5715; 0.6814 0.1594 0.3200; 0.5595 0.1596 0.0699; 0.3689 0.8537 0.8766; 0.3804 0.8541 0.6273; 0.3660 0.8527 0.3759; 0.3838 0.8558 0.1259; 0.4345 0.5912 0.8199; 0.3172 0.5901 0.5668; 0.4317 0.5877 0.3159; 0.3145 0.5846 0.0673; 0.3717 0.3584 0.8692; 0.3844 0.3537 0.6205; 0.3643 0.3546 0.3705; 0.3887 0.3568 0.1209; 0.4252 0.0950 0.8262; 0.3137 0.0903 0.5739; 0.4304 0.0898 0.3204; 0.3008 0.0888 0.0718; 0.1260 0.8843 0.8710; 0.1311 0.8964 0.6241; 0.1155 0.8932 0.3771; 0.1378 0.8848 0.1314; 0.1822 0.6543 0.8237; 0.0681 0.6590 0.5718; 0.1836 0.6572 0.3213; 0.0694 0.6499 0.0760; 0.1209 0.3905 0.8751; 0.1339 0.3926 0.6234; 0.1164 0.3995 0.3762; 0.1340 0.3578 0.1228; 0.1723 0.1512 0.8347; 0.0649 0.1634 0.5636; 0.1794 0.1583 0.3185"}}, "notes_on_the_results": {"doubts": ["The tetragonal phase's ions don't respond linearly to fields of ±1 MV/cm in r²SCAN+rVV10, so its linear values may hold only for much smaller ones.", "The methods disagree widely on the tetragonal phase's mean static permittivity: from 47.4 to 87.5."]}, "run_times": ["one phase's search with PET-MAD, and its r²SCAN+rVV10 relaxations in our DFT code, 6 runs (95 atoms): 282 to 2,114 s each on 8 vCPUs (AMD EPYC, Intel Xeon).", "r²SCAN+rVV10 relaxations and responses to fields and strains, for 3 phases, in our DFT code (95 atoms): 11,064 s on 16 vCPUs (Intel Xeon).", "the phases relaxed again in r²SCAN, in our DFT code, with steps from PET-MAD (95 atoms): 121 s on 8 vCPUs (AMD EPYC).", "r²SCAN relaxations and responses to fields and strains, for 3 phases, in our DFT code (95 atoms): 3,040 s on 16 vCPUs (Intel Xeon).", "the phases relaxed again in PBEsol, in our DFT code, with steps from PET-MAD (95 atoms): 127 s on 8 vCPUs (Intel Xeon).", "PBEsol relaxations and responses to fields and strains, for 3 phases, in our DFT code (95 atoms): 1,669 s on 16 vCPUs (AMD EPYC).", "the phases relaxed again in LDA, in our DFT code, with steps from PET-MAD (95 atoms): 175 s on 8 vCPUs (Intel Xeon).", "LDA relaxations and responses to fields and strains, for 3 phases, in our DFT code (95 atoms): 2,486 s on 16 vCPUs (Intel Xeon).", "HSE06 relaxations and responses to fields and strains, for 3 phases, in our DFT code (95 atoms): 499 s on one H100."]}